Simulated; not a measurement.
{"formula": "K2TbTmTe4", "space_group": "P2/m", "property": "refractive index and optical absorption", "method": {"name": "r²SCAN+rVV10 by independent particles, moved to HSE06's gap, without excitons, local fields, phonons or spin–orbit coupling", "program": "our DFT code", "known_error": "We have no test with 4f electrons held in the core, and in our tests on 54 other crystals with direct gaps over 1.2 eV, it missed the refractive index measured below the gap by 3% on average."}, "notes": ["If p, d or f levels of Te form a band edge, spin–orbit coupling mixes them, which can brighten a weak or forbidden transition, though not one that parity forbids, and can shrink the spread between polarisations. The 4f electrons of Tb and Tm are held in the core, so every transition from or to them is missing, and the real crystal can absorb light below these onsets.", "The onsets share the error of HSE06's gap. In our tests on six semiconductors with 4f electrons in the core, HSE06's gap was narrower than the measured one, mostly an edge of absorption, by 0.35 eV on average and by up to 0.6.", "The remaining notes are on the crystal's structure and ground state.", "Tb and Tm are calculated as trivalent, with their 4f electrons held in the core, so those moments and levels are left out. Their PAW files are pslibrary's, regenerated with an added f projector that was set by agreement with VASP.", "Tm's empty 4f level may really lie below the conduction band, and narrow the gap.", "The gap in r²SCAN+rVV10 is typically 20 to 30% too narrow, by our tests.", "With spin–orbit coupling a gap in r²SCAN+rVV10 is usually too narrow, so it needn't be nearer the real one than the gap without.", "The ground state's values with spin–orbit coupling are our DFT code's without it, plus the changes that VASP finds in r²SCAN, since our DFT code can't add it with our PAW files that hold 4f electrons in the core."], "caution": "Some of these results are doubtful; see the notes after them.", "values": {"refractive_index_at_long_wavelengths": 2.5, "electronic_permittivity": 6.25, "refractive_index_at_589_nm": 2.79, "refractive_index_at_589_nm_by_polarisation": {"perpendicular to the ab plane": 2.58, "along a": 2.89, "along b": 2.89}, "birefringence_at_long_wavelengths": 0.173, "birefringence_at_589_nm": 0.312, "abbe_number": null, "onset_of_direct_absorption_at_1_per_μm_eV": 2.89, "onset_above_band_gap_eV": 0.98, "onset_of_direct_absorption_at_10_per_μm_eV": 2.96, "direct_absorption_at_589_nm_per_μm": 0.038, "efficiency_of_an_ideal_solar_cell_0.5_μm_thick_by_direct_absorption_percent": 5.4}, "structure": {"cell": {"a": 7.688, "b": 4.436, "c": 8.494, "beta": 107.57}, "sites": [["K", "1a", 0, 0, 0], ["K", "1e", 0.5, 0.5, 0], ["Tb", "1f", 0, 0.5, 0.5], ["Tm", "1g", 0.5, 0, 0.5], ["Te", "2m", 0.2408, 0, 0.7114], ["Te", "2n", 0.2669, 0.5, 0.2905]], "relaxed_in": "r²SCAN+rVV10", "starting_structure": "a calculated one from the Alexandria database"}, "ground_state": {"method": "r²SCAN+rVV10", "program": "our DFT code", "energy_above_hull_meV_per_atom": 1, "magnetic_order_without_4f_moments": "none"}, "notes_on_the_results": {"notes": ["Every transition is moved up by 0.36 eV, which makes the least direct gap 1.92 eV, as in HSE06. That is also its band gap, to within 0.02 eV.", "The transition across r²SCAN+rVV10's least direct gap, at Γ, is weak: its Kane energy 2|p|²/m is 0.02 eV, as a mean over polarisations. That is summed over the 2 transitions within about 0.03 eV of the lowest. The first transition at that point whose mean Kane energy is 1 eV or more lies 1.05 eV higher.", "Direct absorption that is under 1 per μm, but can still matter in a thick piece, begins at the least direct gap of 1.92 eV.", "Some polarisation reaches 1 per μm at 2.86 eV, and at 2.96 eV all of them do, a spread of 0.10 eV. The first polarisation lies along b and the last nearly perpendicular to the ab plane, 90° apart.", "Up to 9 eV, the mean ε₂, smoothed by 0.1 eV, has peaks of 12 at 3.2 eV, 9.5 at 5.4 eV and 9.1 at 6.5 eV.", "Light of 589 nm lies above the direct gap, so the index there is the real part of a complex one, which we haven't tested and which can change fast with the wavelength. The mean index rises by 0.3456 from 656 to 486 nm, for an Abbe number of 5.2, which doesn't count, since the crystal absorbs at or near those wavelengths.", "Sunlight (AM1.5G) offers 16.7 mA/cm² above the band gap of 1.91 eV, of which a film 500 nm thick on a mirror, with no reflection at its front, absorbs 3.8. With only the radiative loss of a perfect absorber with that gap, a film's efficiency would be 5.4%.", "Spin–orbit coupling, which is left out, narrows the least direct gap by an estimated 0.31 eV, and may move the onsets by as much. The absorption at 589 nm could then be much stronger. A solar cell's efficiency could be far from this one.", "The remaining notes are on the crystal's structure and ground state.", "The ground state's band edges weren't searched for again with spin–orbit coupling, so its gap with that may be too wide."]}, "run_times": {"this_property": ["Our DFT code, HSE06 single point with band energies (8 atoms, 45 k-points, bands at 4 k-points): 3.4 min on 16 vCPUs (Intel Xeon).", "Our DFT code, r²SCAN+rVV10 single point with independent-particle optics (8 atoms, 72 k-points, 36-point k-mesh for the optics, 110 bands, k·p interpolation between the k-points): 1.8 min on 4 vCPUs (Intel Xeon).", "Our DFT code, r²SCAN+rVV10 single point with independent-particle optics (8 atoms, 72 k-points, 1 k-point for the optics, 27 empty bands): 39 s on 4 vCPUs (Intel Xeon).", "Together these used 65 vCPU-minutes."]}}